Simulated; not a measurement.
{"formula": "CaSnO2S", "space_group": "P4mm", "property": "surface energy and band edges", "of": {"face": "(1 0 0)", "terminations": ["CaO, with SnOS at 1.92 Å beneath it as cut", "SnOS, with CaO at 1.92 Å beneath it as cut"]}, "method": {"name": "r²SCAN on a slab, with HSE06 for the band edges that are marked so", "program": "dft", "known_error": "In our tests on ten faces, ionisation energies were on average 0.4 eV off in HSE06 and 0.8 in r²SCAN, and up to 1.1 and 1.7 too low (MgO), and seven faces' affinities 0.3 and 0.4 eV off on average, and up to 0.9 and 1.2; the surface energy is untested."}, "notes": ["The band edges are the crystal's own, and leave out the face's states in the gap, which either side may hold.", "The cut breaks 9.0 Ca–S (3.00 Å), 4.5 Ca–O (2.38 Å) and 4.5 Sn–O (2.06 Å) bonds per nm², for the two new faces together.", "The slab's two sides differ, so its energy and stress are their means, and any pair of numbers is in the order of the terminations.", "The slab is bare and stoichiometric. A learned potential (PET-OMat) chose its cut and starting positions, from which r²SCAN relaxed it, with its middle held. A reconstruction may have been missed.", "The values leave out spin–orbit coupling.", "The remaining notes are on the crystal's structure and ground state.", "The gap in r²SCAN is typically 20 to 30% too narrow, by our tests."], "caution": "Some of these results are doubtful; see the notes after them.", "structure": {"cell": {"a": 3.842, "c": 5.791}, "sites": [["Ca", "1a", 0, 0, 0], ["Sn", "1b", 0.5, 0.5, 0.3708], ["O", "2c", 0.5, 0, 0.2438], ["S", "1b", 0.5, 0.5, 0.7784]], "relaxed_in": "r²SCAN", "starting_structure": "a calculated one from the Open Quantum Materials Database", "slab": {"atoms": 30, "thickness_A": 23.1, "surface_cell": {"a": 3.84, "b": 5.79, "gamma": 90.0}}}, "values": {"mean_surface_energy_J_per_m2": 1.02, "ionisation_energy_eV": [4.2, 6.87], "electron_affinity_eV": [3.01, 5.68], "ionisation_energy_hse06_eV": [4.63, 7.23], "electron_affinity_hse06_eV": [2.83, 5.42], "filled_surface_states_above_valence_top_eV": 0.7, "empty_surface_states_below_conduction_bottom_eV": 0.21, "mean_tensile_surface_stress_averaged_over_directions_N_per_m": 0.3, "outer_atoms_move_out_from_slab_middle_A": [{"Ca": -0.17, "O": -0.04}, {"Sn": -0.2, "O": 0.06, "S": 0.12}]}, "ground_state": {"method": "r²SCAN", "program": "dft", "energy_above_hull_meV_per_atom": 22, "magnetic_order": "none"}, "notes_on_the_results": {"notes": ["Those differ slightly, which adds to the error of any difference between the runs, and can by itself fail a check.", "The slab has a gap of at most 0.3 eV, because its faces have states of their own or charge passes between them. Moments or a larger reconstruction could widen the gap and lower the energy.", "Another cut of this face gives 1.05 J/m²."]}, "run_times": {"this_property": ["The learned potential PET-OMat, first guess at the structure, which DFT may not use (5 atoms): 11 s on 4 vCPUs (AMD EPYC).", "The learned potential PET-OMat, screening and relaxations of candidate slabs, 5 runs (at most 128 atoms): from 44 s (1 face) to 3.9 min (12 faces) on 16 vCPUs, summing to 7.8 min.", "r²SCAN single point, 17 runs: from 9 s (10 atoms, 1,200 k-points) to 2.0 min (45 atoms, 75 k-points, cell with vacuum) on 16 vCPUs, summing to 13 min.", "r²SCAN single point, 13 runs: from 8 s (10 atoms, 80 k-points) to 2.1 min (40 atoms, 16 k-points, cell with vacuum) on 4 vCPUs (Intel Xeon), summing to 8.3 min.", "r²SCAN relaxation in a fixed cell, 6 runs (cell with vacuum): from 14 s (20 atoms, 15 k-points, 6 steps) to 67 s (60 atoms, 12 k-points, 7 steps) on 16 vCPUs, summing to 3.4 min.", "r²SCAN single point with band energies, 3 runs (cell with vacuum): from 35 s (30 atoms, 40 k-points, bands at 33 k-points) to 3.4 min (80 atoms, 8 k-points, bands at 18 k-points) on 16 vCPUs, summing to 4.9 min.", "r²SCAN single point with band energies, 2 runs (5 atoms, bands at 1 k-point): 10 s (108 k-points) and 12 s (245 k-points) on 4 vCPUs (Intel Xeon).", "HSE06 single point with band energies (5 atoms, 245 k-points, bands at 3 k-points): 10 s on 16 vCPUs (AMD EPYC).", "HSE06 single point, 3 runs (cell with vacuum): from 54 s (20 atoms, 15 k-points) to 5.2 min (60 atoms, 6 k-points) on 16 vCPUs (Intel Xeon), summing to 8.7 min.", "r²SCAN single point (40 atoms, 16 k-points, cell with vacuum): 3.2 min on 4 vCPUs (Intel Xeon).", "r²SCAN single point (40 atoms, 100 k-points, cell with vacuum): 54 s on 16 vCPUs (AMD EPYC).", "Together these used 11 vCPU-hours.", "These runs were for 8 cuts of its faces together."]}}